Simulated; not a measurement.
{"formula": "BaGa3Ge", "space_group": "I4mm", "property": "orbital make-up of the electronic states", "method": {"name": "r²SCAN, with Löwdin's projections of the states", "program": "our DFT code", "known_error": "In our tests on 61 crystals, our DFT code and VASP agreed within 0.05 eV on a centre and 1 point on a share nine times in ten, but another choice of orbitals often changes a share by 10 to 60% of itself, and typically moves a centre by 0.1 eV, or by 0.3 for an early metal's d and 0.7 for a metal's p."}, "notes": ["Our DFT code projects the states on free atoms' orbitals, made orthogonal by Löwdin's method, and our own script averages over energy, so counts and shares are approximate.", "A shell's centre is the mean energy of the middle 80% of its filled states, over all its element's atoms, and its marks are the means around their 10% and 90% points. Its count includes its share of the bonds, so a formally empty shell has one too.", "Energies are from the Fermi level, and states are counted down to −17 eV. A shell may have gaps between its marks, so its centre is a mean and needn't be a level. Weight in a distant band can pull a mark far out, and the centre too.", "Densities of states are of both spins, and are converged to about 5%, except beside narrow peaks and in dips. Those at the Fermi level are averaged over about 0.1 eV, so beside a steep edge they take in its tail.", "The rest of the states lies in shells that aren't named, such as most elements' outer s, or in no orbital, as between the atoms. Most metals' empty p shells aren't projected on, so their neighbours' counts and shares take in part of that weight.", "The empty d shell of Ba is projected on for the shares, and not for the counts.", "The d shell of Ba is wide enough to take in part of the neighbours' states, so its weight at the Fermi level can be too high.", "These states are calculated without spin–orbit coupling, which would split Ba 5p."], "structure": {"cell": {"a": 4.696, "c": 10.278}, "sites": [["Ba", "2a", 0, 0, 0], ["Ga", "2a", 0, 0, 0.3687], ["Ga", "4b", 0, 0.5, 0.2484], ["Ge", "2a", 0, 0, 0.6211]], "relaxed_in": "r²SCAN", "starting_structure": "a calculated one from the Alexandria database"}, "values": {"filled_shells": {"Ba 5p": {"electrons_per_atom": 5.9, "centre_eV": -14.13, "lower_mark_eV": -14.3, "upper_mark_eV": -12.9}, "Ga 4s": {"electrons_per_atom": 1.2, "centre_eV": -6.44, "lower_mark_eV": -10.0, "upper_mark_eV": -2.1}, "Ga 4p": {"electrons_per_atom": 2.2, "centre_eV": -3.73, "lower_mark_eV": -9.9, "upper_mark_eV": -0.9}, "Ge 4s": {"electrons_per_atom": 1.3, "centre_eV": -8.89, "lower_mark_eV": -10.9, "upper_mark_eV": -4.2}, "Ge 4p": {"electrons_per_atom": 3.0, "centre_eV": -3.41, "lower_mark_eV": -7.6, "upper_mark_eV": -1.2}}, "states_at_the_fermi_level_per_eV_per_atom": 0.2, "mean_states_per_eV_per_atom_in_ranges_from_the_fermi_level": {"−1.5 to 0 eV": 0.27, "−0.3 to 0 eV": 0.19, "0 to 0.3 eV": 0.26, "0 to 1.5 eV": 0.44}, "shares_at_the_fermi_level_percent": {"Ga 4p": 48, "Ga 4s": 17, "Ba 5d": 16, "Ge 4p": 12, "Ge 4s": 2, "the rest": 4}, "states_at_the_fermi_level_per_eV_per_atom_of_its_element": {"Ba 5d": 0.16, "Ga 4s": 0.054, "Ga 4p": 0.16, "Ge 4s": 0.022, "Ge 4p": 0.12}}, "ground_state": {"method": "r²SCAN", "program": "our DFT code", "energy_above_hull_meV_per_atom": 38, "magnetic_order": "none"}, "notes_on_the_results": {"notes": ["Within 1.5 eV of the Fermi level the density of states, per eV and atom and averaged over about 0.1 eV, is highest (0.59) at +0.65 eV. Within 1.5 eV of the Fermi level it is lowest (0.18) at −0.10 eV.", "The remaining notes are on the crystal's structure and ground state.", "The crystal's relaxation began in space group Imm2 with 5 atoms in the primitive cell, and ended within 0.03 Å of the higher symmetry of space group I4mm."]}, "run_times": {"this_property": ["Our DFT code, r²SCAN single point with density of states, 2 runs (5 atoms, 8×8×8 k-mesh, 15×15×15 k-mesh for the density of states): 49 s each on 4 vCPUs (AMD EPYC).", "Of these, the runs added for the analysis of the shells (methods run: r²SCAN) used 3.3 vCPU-minutes.", "Of these, the runs added for the analysis of the Fermi level (methods run: r²SCAN) used 3.3 vCPU-minutes.", "A calculation may also rest on runs that weren't added for it."]}}